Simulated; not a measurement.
{"formula": "ZrBr3", "space_group": "P6_3/mcm", "property": "Bader charges", "method": {"name": "r²SCAN+rVV10, with Bader's analysis of the density", "program": "our DFT code", "known_error": "In our tests on over 100 crystals, our DFT code's and VASP's mean charges of an element differed by 0.01 e in the median, and by about 0.3 e at most, in perchlorates, where our DFT code's match a calculation with all the electrons."}, "notes": ["A Bader charge is not an oxidation state: in a salt it's usually smaller, and in an alloy it also counts how the atoms share the space.", "Our own script averages the atoms' charges, and gives any maximum of the density on a bond between two like atoms of a non-metal or metalloid to those atoms.", "The remaining notes are on the crystal's structure and ground state.", "r²SCAN+rVV10 can choose the wrong magnetic order, or give one to a crystal that really has none."], "caution": "The crystal's structure or ground state is in some doubt; see the notes after the results.", "values": {"mean_charges_e": {"Zr": 1.85, "Br": -0.62}, "mean_basin_volumes_Å3": {"Zr": 13.9, "Br": 36.0}}, "structure": {"cell": {"a": 6.748, "c": 6.211}, "sites": [["Zr", "2b", 0, 0, 0], ["Br", "6g", 0.3267, 0, 0.25]], "relaxed_in": "r²SCAN+rVV10", "starting_structure": "a calculated one from the Materials Project"}, "ground_state": {"method": "r²SCAN+rVV10", "program": "our DFT code", "energy_above_hull_meV_per_atom": 0, "magnetic_order": "antiferromagnetic"}, "notes_on_the_results": {"notes": ["The remaining notes are on the crystal's structure and ground state.", "In r²SCAN+rVV10, a gap as narrow as this crystal's is often half the real one, or less."]}, "run_times": {"this_property": ["Our DFT code, r²SCAN+rVV10 single point with Bader charges (16 atoms, 256 k-points, spin-polarised): 46 s on 16 vCPUs (AMD EPYC)."]}}